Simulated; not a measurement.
{"material": "ScNi₂ on In₂AsP(001)", "family": "metallic compounds on III–V and II–VI semiconductors", "design": {"semiconductor": "In2AsP", "face": "(001)", "contact": "ScNi2"}, "name": "ScNi₂ on In₂AsP(001)", "semiconductor": "In2AsP", "semiconductor_face": "(001)", "contact": "ScNi2", "contact_structure": "relaxed from COD 1522484", "contact_space_group": "Fd-3m", "spin": "none, so any magnetic order is left out", "terminating_element": null, "segregated_element": null, "method": "Periodic cells of alternating semiconductor and contact, each with two interfaces and its own orientation of the contact, which takes the strain. The learned potential PET-MAD chose each cell's endings and arrangement. Our DFT code then relaxed all but the semiconductor's middle in r²SCAN (PAW, 480 eV). A barrier joins r²SCAN's Fermi level to the bulk's HSE06 band edges through the electrostatic potential in that middle, with spin–orbit coupling in the valence edge. It and the interface energy are means of the cell's two interfaces. The interface energy is against the bulk semiconductor and the strained contact, whose strain energy is the learned potential's, at the chemical potentials given, which are in the middle of any range that is left free, and against the pure element for any added atoms. That with no reservoir has each cell at the potentials that favour it least, of those that the two crystals allow with the difference between the two mixed elements held as given. A relaxation has settled once its forces are under 0.12 eV/Å and the next step promises under 0.03 eV, or once they are under 0.35 eV/Å and two steps have gained under 0.03 eV.", "check_against_measurements": {"summary": "This method failed its comparison with measurements on such contacts. Against 47 published barriers of cleanly laid contacts on III–V crystals, nearly all pure metals and two on an antimony-covered face, it was 0.30 eV off (root mean square), and 0.19 eV too low on average. The difference between two contacts on one crystal was 0.22 eV off, which is worse than the 0.17 eV of predicting none, though the difference between two semiconductors under one metal did beat that. These compounds, the ordered alloys and interface energies are unchecked. So these values are this method's, and aren't known to be a real contact's.", "properties": {}}, "notes": ["arsenic's chemical potential is against its layers as r²SCAN relaxed them, which lie much further apart than in grey arsenic", "every interface is clean and at 0 K; the search lets the outer 3 to 4 Å of each crystal mix, which for a reactive metal can take up most or all of the contact, as that may be only 11 Å thick", "the search is short and can miss the lowest arrangement, and the barriers have no image lowering or band bending", "the k-mesh is shifted to leave out the zone's centre, so states at a band's very edge aren't sampled; a negative barrier means that the Fermi level lies in the band, and its size is rough", "VASP supplied the band edges' small steps from the k-mesh to the true extrema, and the spin–orbit shift", "the two mixed elements' chemical potentials differ as the energies of formation of InAs and InP do, or as nearly as the contact allows", "In₂AsP is an ordered crystal, which stands for the alloy with equal parts"], "caution": "Some of these results are doubtful; see the notes after them.", "electron_barrier_eV": -0.27, "hole_barrier_eV": 1.02, "hse06_band_gap_eV": 0.75, "interface_energy_J_per_m2": -0.17, "interface_energy_with_no_reservoir_J_per_m2": 0.42, "values_are": "means over the cells", "cells_without_a_result": 0, "barrier_standard_error_eV": 0.1, "barrier_standard_error_is": "from the 0.14 eV by which such a contact's cells usually scatter", "chemical_potentials_against_the_elements_eV": {"In": -0.37, "As": -0.39, "P": -0.37, "Sc": -0.75, "Ni": -0.38}, "cells": [{"contact_face": "(111)", "contact_strains_percent": [5.2, 1.3], "area_angstrom2": 108.3, "formula": "As30In54Ni66P31Sc41", "electron_barrier_eV": -0.34, "hole_barrier_eV": 1.09, "interface_energy_J_per_m2": -0.28, "rough_electron_barriers_at_the_semiconductors_upper_and_lower_faces_from_the_field_in_its_middle_eV": [-0.2, -0.48], "k_mesh": [4, 2, 1], "largest_force_eV_per_angstrom": 0.055, "relaxation_settled": true, "thickest_mixed_layer_angstrom": 3.4, "contact_atoms": 107, "contact_atoms_over_3.6_angstrom_from_the_semiconductors": 58, "structure_from_the_learned_potential": {"lattice_angstrom": [[0.0, 8.496, 0.0], [-12.742, -4.248, 0.0], [-2.759, 0.823, 42.101]], "species": ["Ni", "Ni", "Ni", "Ni", "Ni", "Ni", "Ni", "Ni", "Ni", "Ni", "Ni", "Ni", "Ni", "Ni", "Ni", "P", "Sc", "Sc", "Sc", "Sc", "P", "Sc", "P", "Ni", "Ni", "Ni", "Ni", "Sc", "Sc", "Sc", "Ni", "Ni", "P", "P", "P", "In", "Sc", "Sc", "Sc", "In", "In", "In", "In", "In", "As", "As", "As", "As", "As", "As", "In", "In", "In", "In", "In", "In", "P", "P", "P", "P", "P", "P", "In", "In", "In", "In", "In", "In", "As", "As", "As", "As", "As", "As", "In", "In", "In", "In", "In", "In", "P", "P", "P", "P", "P", "P", "In", "In", "In", "In", "In", "In", "As", "As", "As", "As", "As", "As", "In", "In", "In", "In", "In", "In", "P", "P", "P", "P", "P", "P", "In", "In", "In", "In", "In", "In", "As", "As", "As", "As", "As", "As", "In", "In", "In", "In", "In", "In", "P", "P", "P", "P", "P", "P", "In", "In", "In", "In", "In", "Sc", "In", "P", "As", "Sc", "As", "As", "Ni", "Sc", "Sc", "Sc", "As", "Ni", "Ni", "Ni", "Ni", "As", "Sc", "As", "Sc", "Sc", "Sc", "Sc", "Ni", "Ni", "Ni", "Ni", "Ni", "Ni", "Ni", "Ni", "Ni", "Ni", "Ni", "Ni", "Ni", "Ni", "Ni", "Sc", "Sc", "Sc", "Sc", "Sc", "Ni", "Ni", "Ni", "Ni", "Ni", "Sc", "Sc", "Sc", "Sc", "Sc", "Ni", "Ni", "Ni", "Ni", "Ni", "Ni", "Ni", "Ni", "Ni", "Ni", "Ni", "Ni", "Ni", "Ni", "Ni", "Sc", "Sc", "Sc", "Sc", "Sc", "Ni", "Ni", "Ni", "Ni", "Ni", "Sc", "Sc", "Sc", "Sc", "Sc"], "cartesian_positions_angstrom": [[-11.712, -1.167, -17.391], [-8.907, -1.22, -17.338], [-6.482, -1.328, -17.294], [-1.405, 2.931, -17.292], [-1.397, 7.286, -17.238], [-7.696, 5.114, -17.268], [-2.652, 5.059, -17.262], [-11.656, 2.792, -17.244], [-9.051, 2.933, -17.21], [-3.975, 2.942, -17.181], [-0.002, 0.882, -17.202], [-10.252, 0.773, -17.182], [-6.544, 2.929, -17.112], [-3.974, 7.118, -17.055], [-5.268, 0.812, -17.051], [-10.542, 4.16, -15.993], [-5.298, 4.972, -15.739], [-12.566, 0.745, -15.749], [-7.792, 0.872, -15.611], [-3.216, 0.6, -15.428], [-2.199, 6.361, -15.447], [-10.421, -1.811, -15.342], [-5.589, -0.75, -15.315], [-7.575, -1.884, -15.258], [-0.305, 2.434, -15.262], [-5.299, 2.412, -15.109], [-10.288, 2.157, -15.097], [-2.555, 3.724, -15.01], [-8.134, 4.033, -14.98], [-0.197, 8.25, -14.918], [-3.984, 6.59, -14.169], [-1.737, 1.606, -13.528], [-8.904, 2.026, -13.384], [-8.758, -2.092, -13.398], [-3.902, 2.245, -13.328], [-11.894, 1.856, -13.037], [-6.226, -1.819, -12.889], [-6.333, 2.204, -12.654], [-0.03, 3.284, -12.544], [-3.462, -0.259, -12.326], [-3.852, 4.756, -12.301], [-0.055, 0.194, -11.984], [-8.705, 4.293, -11.852], [-8.758, -0.036, -11.732], [-6.258, 0.038, -10.75], [-6.232, 4.294, -10.727], [-1.852, 4.237, -10.669], [-11.036, -0.006, -10.57], [-10.722, 4.307, -10.318], [-2.024, -0.032, -10.219], [-10.632, -2.018, -8.881], [-10.662, 2.071, -8.932], [-6.359, -2.088, -8.953], [-6.349, 2.158, -8.95], [-2.089, 6.22, -8.934], [-2.133, 2.242, -8.959], [-8.495, -2.124, -7.501], [-8.495, 2.124, -7.501], [-4.247, 6.372, -7.501], [-4.247, 2.124, -7.501], [0.0, 6.372, -7.501], [0.0, 2.124, -7.501], [-8.495, 0.0, -6.048], [-8.495, 4.248, -6.048], [-4.247, 0.0, -6.048], [-4.247, 4.248, -6.048], [0.0, 0.0, -6.048], [0.0, 4.248, -6.048], [-10.618, 0.0, -4.501], [-10.618, 4.248, -4.501], [-6.371, 0.0, -4.501], [-6.371, 4.248, -4.501], [-2.124, 0.0, -4.501], [-2.124, 4.248, -4.501], [-10.618, -2.124, -2.952], [-10.618, 2.124, -2.952], [-6.371, -2.124, -2.952], [-6.371, 2.124, -2.952], [-2.124, 6.372, -2.952], [-2.124, 2.124, -2.952], [-8.495, -2.124, -1.5], [-8.495, 2.124, -1.5], [-4.247, 6.372, -1.5], [-4.247, 2.124, -1.5], [0.0, 6.372, -1.5], [0.0, 2.124, -1.5], [-8.495, 0.0, -0.047], [-8.495, 4.248, -0.047], [-4.247, 0.0, -0.047], [-4.247, 4.248, -0.047], [0.0, 0.0, -0.047], [0.0, 4.248, -0.047], [-10.618, 0.0, 1.5], [-10.618, 4.248, 1.5], [-6.371, 0.0, 1.5], [-6.371, 4.248, 1.5], [-2.124, 0.0, 1.5], [-2.124, 4.248, 1.5], [-10.618, -2.124, 3.048], [-10.618, 2.124, 3.048], [-6.371, -2.124, 3.048], [-6.371, 2.124, 3.048], [-2.124, 6.372, 3.048], [-2.124, 2.124, 3.048], [-8.495, -2.124, 4.501], [-8.495, 2.124, 4.501], [-4.247, 6.372, 4.501], [-4.247, 2.124, 4.501], [0.0, 6.372, 4.501], [0.0, 2.124, 4.501], [-8.495, 0.0, 5.954], [-8.495, 4.248, 5.954], [-4.247, 0.0, 5.954], [-4.247, 4.248, 5.954], [0.0, 0.0, 5.954], [0.0, 4.248, 5.954], [-10.618, 0.0, 7.501], [-10.618, 4.248, 7.501], [-6.371, 0.0, 7.501], [-6.371, 4.248, 7.501], [-2.124, 0.0, 7.501], [-2.124, 4.248, 7.501], [-10.857, -2.129, 8.968], [-10.596, 2.114, 9.034], [-6.195, -2.083, 8.986], [-6.278, 2.077, 9.116], [-2.115, 6.376, 9.079], [-2.213, 2.123, 9.028], [-8.534, -1.964, 10.052], [-12.703, 2.072, 10.488], [-8.473, 2.026, 10.524], [-4.218, 6.46, 10.63], [-0.165, 2.168, 10.629], [-4.156, 1.835, 10.709], [-8.42, 4.459, 11.335], [-4.329, 4.166, 11.616], [-12.609, 4.183, 11.982], [-9.138, -0.403, 11.901], [-12.451, 0.072, 12.12], [-2.2, 1.821, 12.748], [-3.787, -0.93, 13.041], [-10.259, 4.468, 13.1], [-6.536, 3.912, 13.276], [-8.912, 2.271, 13.276], [-6.841, -0.415, 13.449], [-2.37, 4.438, 13.496], [-10.604, 0.213, 13.793], [-5.485, 1.646, 14.568], [-7.984, 5.814, 14.621], [-0.539, 7.113, 14.728], [-0.717, 1.312, 15.046], [-2.832, 5.991, 15.102], [-2.961, 2.845, 15.126], [-5.428, -1.185, 15.156], [-7.604, 3.148, 15.265], [-10.386, -1.414, 15.36], [-0.306, 3.969, 15.349], [-10.755, 1.795, 15.352], [-5.028, 4.637, 15.468], [-10.615, 4.434, 15.668], [-8.12, 0.318, 15.743], [-3.089, 0.124, 15.731], [-0.368, 0.164, 17.121], [-4.217, 2.291, 17.089], [-6.693, -1.953, 17.096], [-1.658, 6.568, 17.138], [-2.872, 4.416, 17.112], [-9.206, 2.375, 17.102], [-4.185, 6.552, 17.132], [-5.481, 0.179, 17.148], [-7.992, 4.464, 17.172], [-1.663, 2.288, 17.161], [-10.558, 0.181, 17.184], [-9.158, -1.924, 17.226], [-6.715, 2.269, 17.216], [-11.832, -1.975, 17.195], [-11.919, 2.311, 17.256], [-7.969, 0.185, 18.686], [-5.456, 4.418, 18.518], [-0.385, 4.449, 18.496], [-10.543, 4.396, 18.664], [-2.882, 0.18, 18.683], [-0.354, 1.598, 19.097], [-10.47, 1.633, 19.096], [-5.398, 1.594, 19.092], [-2.926, 5.85, 19.067], [-7.933, -2.613, 19.112], [-10.575, -1.191, 19.487], [-7.966, 3.061, 19.557], [-2.905, 3.07, 19.478], [-0.351, 7.293, 19.56], [-5.426, -1.231, 19.538], [-0.335, 3.048, 21.004], [-10.511, 3.046, 21.026], [-5.425, 3.038, 21.007], [-2.895, 7.288, 21.006], [-7.959, -1.196, 21.059], [-11.801, -3.326, 21.032], [-9.221, 0.93, 21.054], [-4.151, 0.929, 21.04], [-1.61, 5.163, 20.976], [-6.698, 5.159, 21.017], [-1.595, 0.921, 21.038], [-11.787, 0.925, 20.976], [-6.669, 0.929, 21.043], [-4.181, 5.161, 21.01], [-9.247, 5.178, 21.024], [-10.543, -1.204, 22.426], [-7.951, 2.997, 22.556], [-2.875, 2.989, 22.429], [-0.354, 7.312, 22.528], [-5.482, -1.148, 22.52], [-2.882, 0.215, 22.948], [-0.313, 4.515, 22.902], [-7.921, 0.258, 23.001], [-5.479, 4.45, 22.934], [-10.512, 4.45, 22.961], [-0.298, 1.729, 23.613], [-10.524, 1.678, 23.434], [-5.39, 1.678, 23.591], [-2.954, 5.893, 23.346], [-8.013, -2.61, 23.39]]}, "structure_relaxed_in_r2scan": {"lattice_angstrom": [[0.0, 8.496, 0.0], [-12.742, -4.248, 0.0], [-2.763, 0.837, 42.098]], "species": ["Ni", "Ni", "Ni", "Ni", "Ni", "Ni", "Ni", "Ni", "Ni", "Ni", "Ni", "Ni", "Ni", "Ni", "Ni", "P", "Sc", "Sc", "Sc", "Sc", "P", "Sc", "P", "Ni", "Ni", "Ni", "Ni", "Sc", "Sc", "Sc", "Ni", "Ni", "P", "P", "P", "In", "Sc", "Sc", "Sc", "In", "In", "In", "In", "In", "As", "As", "As", "As", "As", "As", "In", "In", "In", "In", "In", "In", "P", "P", "P", "P", "P", "P", "In", "In", "In", "In", "In", "In", "As", "As", "As", "As", "As", "As", "In", "In", "In", "In", "In", "In", "P", "P", "P", "P", "P", "P", "In", "In", "In", "In", "In", "In", "As", "As", "As", "As", "As", "As", "In", "In", "In", "In", "In", "In", "P", "P", "P", "P", "P", "P", "In", "In", "In", "In", "In", "In", "As", "As", "As", "As", "As", "As", "In", "In", "In", "In", "In", "In", "P", "P", "P", "P", "P", "P", "In", "In", "In", "In", "In", "Sc", "In", "P", "As", "Sc", "As", "As", "Ni", "Sc", "Sc", "Sc", "As", "Ni", "Ni", "Ni", "Ni", "As", "Sc", "As", "Sc", "Sc", "Sc", "Sc", "Ni", "Ni", "Ni", "Ni", "Ni", "Ni", "Ni", "Ni", "Ni", "Ni", "Ni", "Ni", "Ni", "Ni", "Ni", "Sc", "Sc", "Sc", "Sc", "Sc", "Ni", "Ni", "Ni", "Ni", "Ni", "Sc", "Sc", "Sc", "Sc", "Sc", "Ni", "Ni", "Ni", "Ni", "Ni", "Ni", "Ni", "Ni", "Ni", "Ni", "Ni", "Ni", "Ni", "Ni", "Ni", "Sc", "Sc", "Sc", "Sc", "Sc", "Ni", "Ni", "Ni", "Ni", "Ni", "Sc", "Sc", "Sc", "Sc", "Sc"], "cartesian_positions_angstrom": [[-11.703, -1.172, -17.4], [-8.891, -1.213, -17.33], [-6.484, -1.339, -17.282], [-1.399, 2.918, -17.316], [-1.418, 7.282, -17.251], [-7.684, 5.119, -17.293], [-2.659, 5.06, -17.274], [-11.641, 2.798, -17.253], [-9.039, 2.933, -17.222], [-3.981, 2.94, -17.202], [-0.009, 0.886, -17.242], [-10.244, 0.783, -17.182], [-6.542, 2.936, -17.133], [-3.975, 7.115, -17.052], [-5.282, 0.821, -17.044], [-10.553, 4.205, -16.012], [-5.297, 4.978, -15.752], [-12.566, 0.777, -15.81], [-7.784, 0.893, -15.632], [-3.216, 0.595, -15.447], [-2.187, 6.345, -15.444], [-10.411, -1.745, -15.345], [-5.584, -0.72, -15.329], [-7.572, -1.895, -15.237], [-0.274, 2.434, -15.285], [-5.301, 2.445, -15.094], [-10.303, 2.205, -15.092], [-2.548, 3.697, -15.058], [-8.138, 4.044, -15.009], [-0.203, 8.272, -14.951], [-3.975, 6.627, -14.189], [-1.708, 1.597, -13.556], [-8.881, 2.035, -13.406], [-8.76, -2.133, -13.392], [-3.876, 2.263, -13.332], [-11.952, 1.804, -13.069], [-6.227, -1.754, -12.924], [-6.303, 2.181, -12.659], [-0.081, 3.27, -12.562], [-3.403, -0.233, -12.382], [-3.871, 4.773, -12.367], [-0.078, 0.156, -11.984], [-8.68, 4.258, -11.85], [-8.753, -0.038, -11.778], [-6.263, 0.034, -10.724], [-6.229, 4.298, -10.717], [-1.896, 4.263, -10.665], [-11.02, -0.015, -10.574], [-10.732, 4.277, -10.337], [-2.038, -0.039, -10.211], [-10.631, -2.036, -8.906], [-10.652, 2.057, -8.948], [-6.364, -2.092, -8.968], [-6.352, 2.165, -8.968], [-2.093, 6.222, -8.944], [-2.138, 2.243, -8.989], [-8.495, -2.124, -7.501], [-8.495, 2.124, -7.501], [-4.247, 6.372, -7.501], [-4.247, 2.124, -7.501], [0.0, 6.372, -7.501], [0.0, 2.124, -7.501], [-8.495, 0.0, -6.048], [-8.495, 4.248, -6.048], [-4.247, 0.0, -6.048], [-4.247, 4.248, -6.048], [0.0, 0.0, -6.048], [0.0, 4.248, -6.048], [-10.618, 0.0, -4.501], [-10.618, 4.248, -4.501], [-6.371, 0.0, -4.501], [-6.371, 4.248, -4.501], [-2.124, 0.0, -4.501], [-2.124, 4.248, -4.501], [-10.618, -2.124, -2.952], [-10.618, 2.124, -2.952], [-6.371, -2.124, -2.952], [-6.371, 2.124, -2.952], [-2.124, 6.372, -2.952], [-2.124, 2.124, -2.952], [-8.495, -2.124, -1.5], [-8.495, 2.124, -1.5], [-4.247, 6.372, -1.5], [-4.247, 2.124, -1.5], [0.0, 6.372, -1.5], [0.0, 2.124, -1.5], [-8.495, 0.0, -0.047], [-8.495, 4.248, -0.047], [-4.247, 0.0, -0.047], [-4.247, 4.248, -0.047], [0.0, 0.0, -0.047], [0.0, 4.248, -0.047], [-10.618, 0.0, 1.5], [-10.618, 4.248, 1.5], [-6.371, 0.0, 1.5], [-6.371, 4.248, 1.5], [-2.124, 0.0, 1.5], [-2.124, 4.248, 1.5], [-10.618, -2.124, 3.048], [-10.618, 2.124, 3.048], [-6.371, -2.124, 3.048], [-6.371, 2.124, 3.048], [-2.124, 6.372, 3.048], [-2.124, 2.124, 3.048], [-8.495, -2.124, 4.501], [-8.495, 2.124, 4.501], [-4.247, 6.372, 4.501], [-4.247, 2.124, 4.501], [0.0, 6.372, 4.501], [0.0, 2.124, 4.501], [-8.495, 0.0, 5.954], [-8.495, 4.248, 5.954], [-4.247, 0.0, 5.954], [-4.247, 4.248, 5.954], [0.0, 0.0, 5.954], [0.0, 4.248, 5.954], [-10.618, 0.0, 7.501], [-10.618, 4.248, 7.501], [-6.371, 0.0, 7.501], [-6.371, 4.248, 7.501], [-2.124, 0.0, 7.501], [-2.124, 4.248, 7.501], [-10.841, -2.131, 8.994], [-10.597, 2.111, 9.05], [-6.19, -2.084, 9.01], [-6.281, 2.077, 9.139], [-2.104, 6.372, 9.098], [-2.193, 2.123, 9.059], [-8.521, -1.951, 10.072], [-12.694, 2.059, 10.475], [-8.477, 2.027, 10.522], [-4.208, 6.475, 10.644], [-0.126, 2.156, 10.61], [-4.157, 1.832, 10.702], [-8.429, 4.465, 11.354], [-4.312, 4.169, 11.649], [-12.658, 4.162, 11.997], [-9.104, -0.394, 11.954], [-12.466, 0.062, 12.143], [-2.18, 1.812, 12.783], [-3.778, -0.906, 13.069], [-10.267, 4.531, 13.112], [-6.529, 3.915, 13.266], [-8.937, 2.322, 13.294], [-6.793, -0.452, 13.461], [-2.364, 4.445, 13.505], [-10.621, 0.214, 13.798], [-5.507, 1.651, 14.598], [-7.988, 5.795, 14.651], [-0.578, 7.18, 14.693], [-0.694, 1.338, 15.116], [-2.839, 6.005, 15.102], [-2.983, 2.841, 15.13], [-5.402, -1.204, 15.179], [-7.579, 3.147, 15.28], [-10.391, -1.418, 15.344], [-0.324, 4.003, 15.372], [-10.798, 1.812, 15.334], [-5.017, 4.616, 15.472], [-10.637, 4.438, 15.702], [-8.154, 0.324, 15.718], [-3.104, 0.162, 15.8], [-0.383, 0.152, 17.19], [-4.229, 2.292, 17.105], [-6.695, -1.956, 17.106], [-1.661, 6.574, 17.124], [-2.88, 4.419, 17.113], [-9.221, 2.37, 17.085], [-4.175, 6.547, 17.143], [-5.485, 0.171, 17.162], [-7.994, 4.462, 17.183], [-1.672, 2.294, 17.188], [-10.587, 0.194, 17.133], [-9.194, -1.92, 17.232], [-6.718, 2.262, 17.217], [-11.848, -1.974, 17.173], [-11.945, 2.299, 17.26], [-7.992, 0.183, 18.685], [-5.464, 4.422, 18.528], [-0.395, 4.453, 18.509], [-10.535, 4.4, 18.686], [-2.88, 0.176, 18.71], [-0.34, 1.621, 19.105], [-10.454, 1.618, 19.072], [-5.41, 1.601, 19.095], [-2.919, 5.839, 19.062], [-7.942, -2.615, 19.101], [-10.584, -1.196, 19.474], [-7.966, 3.051, 19.57], [-2.913, 3.062, 19.479], [-0.338, 7.286, 19.587], [-5.431, -1.229, 19.554], [-0.342, 3.043, 21.019], [-10.521, 3.04, 21.022], [-5.428, 3.031, 21.024], [-2.892, 7.281, 20.992], [-7.965, -1.199, 21.053], [-11.81, -3.323, 21.046], [-9.235, 0.927, 21.054], [-4.167, 0.922, 21.047], [-1.606, 5.158, 20.982], [-6.7, 5.157, 21.002], [-1.595, 0.926, 21.034], [-11.795, 0.926, 20.967], [-6.683, 0.931, 21.04], [-4.187, 5.16, 20.991], [-9.248, 5.174, 21.012], [-10.525, -1.191, 22.412], [-7.942, 2.992, 22.548], [-2.878, 2.977, 22.42], [-0.36, 7.332, 22.529], [-5.49, -1.137, 22.518], [-2.885, 0.197, 22.94], [-0.298, 4.514, 22.907], [-7.926, 0.255, 23.01], [-5.485, 4.476, 22.924], [-10.514, 4.45, 22.949], [-0.296, 1.743, 23.584], [-10.525, 1.687, 23.418], [-5.391, 1.681, 23.591], [-2.953, 5.892, 23.321], [-8.0, -2.614, 23.382]]}}, {"contact_face": "(100)", "contact_strains_percent": [-1.9, -1.9], "area_angstrom2": 90.2, "formula": "As25In45Ni56P26Sc33", "electron_barrier_eV": -0.2, "hole_barrier_eV": 0.95, "interface_energy_J_per_m2": -0.05, "rough_electron_barriers_at_the_semiconductors_upper_and_lower_faces_from_the_field_in_its_middle_eV": [-0.11, -0.29], "k_mesh": [4, 4, 1], "largest_force_eV_per_angstrom": 0.081, "relaxation_settled": true, "thickest_mixed_layer_angstrom": 2.2, "contact_atoms": 89, "contact_atoms_over_3.6_angstrom_from_the_semiconductors": 48, "structure_from_the_learned_potential": {"lattice_angstrom": [[-8.495, 4.248, 0.0], [-4.247, -8.496, 0.0], [1.148, -5.664, 41.233]], "species": ["Ni", "Ni", "Ni", "Ni", "Ni", "Ni", "Ni", "Ni", "Sc", "Sc", "Sc", "Sc", "Ni", "Ni", "Ni", "Ni", "Ni", "P", "Ni", "Ni", "P", "Ni", "Sc", "P", "P", "Sc", "P", "Sc", "In", "Sc", "In", "In", "In", "In", "As", "As", "As", "As", "As", "In", "In", "In", "In", "In", "P", "P", "P", "P", "P", "In", "In", "In", "In", "In", "As", "As", "As", "As", "As", "In", "In", "In", "In", "In", "P", "P", "P", "P", "P", "In", "In", "In", "In", "In", "As", "As", "As", "As", "As", "In", "In", "In", "In", "In", "P", "P", "P", "P", "P", "In", "In", "In", "In", "In", "As", "As", "As", "As", "As", "In", "In", "In", "In", "In", "P", "P", "P", "P", "P", "In", "In", "In", "In", "In", "Sc", "Sc", "Sc", "As", "As", "As", "As", "Sc", "Sc", "As", "P", "Ni", "Ni", "Ni", "Ni", "Ni", "Ni", "Ni", "Ni", "Sc", "Sc", "Sc", "Sc", "Ni", "Ni", "Ni", "Ni", "Ni", "Ni", "Ni", "Ni", "Sc", "Sc", "Sc", "Sc", "Ni", "Ni", "Ni", "Ni", "Ni", "Ni", "Ni", "Ni", "Sc", "Sc", "Sc", "Sc", "Ni", "Ni", "Ni", "Ni", "Ni", "Ni", "Ni", "Ni", "Sc", "Sc", "Sc", "Sc", "Ni", "Ni", "Ni", "Ni", "Ni", "Ni", "Ni", "Ni", "Sc", "Sc", "Sc", "Sc"], "cartesian_positions_angstrom": [[-3.508, 0.757, -16.812], [-7.813, 3.016, -16.799], [-6.821, -5.54, -16.735], [-9.866, -1.277, -16.668], [-8.872, 0.848, -16.758], [-4.68, -1.356, -16.648], [-5.836, -3.433, -16.554], [-10.992, -3.409, -16.538], [-6.236, 0.774, -16.13], [-8.515, -3.453, -15.656], [-3.969, -5.571, -15.644], [-2.086, -1.281, -15.608], [-2.003, -3.845, -15.076], [-6.138, -7.078, -15.095], [-8.375, -6.336, -15.079], [-10.536, -5.223, -14.888], [-4.234, -2.948, -14.852], [-8.231, 1.977, -14.876], [-6.26, -1.683, -14.74], [-12.661, -4.195, -14.701], [-4.289, -0.202, -14.639], [-8.306, -0.289, -14.629], [-6.31, -4.335, -13.74], [-8.031, -2.108, -13.429], [-4.798, -6.711, -13.363], [-10.599, -3.098, -13.307], [-8.948, -5.343, -13.281], [-6.231, 1.024, -13.196], [-3.231, -4.3, -12.904], [-3.008, 1.128, -12.706], [-4.713, -1.765, -12.403], [-8.638, 3.229, -12.212], [-8.63, 0.167, -11.817], [-8.341, -3.783, -11.244], [-6.184, 0.032, -10.63], [-5.917, -4.289, -10.636], [-10.824, -4.112, -10.552], [-2.183, -0.156, -10.579], [-2.301, -4.314, -10.428], [-6.36, 2.158, -8.981], [-10.648, -2.141, -8.849], [-6.344, -6.429, -9.018], [-6.33, -2.138, -8.995], [-2.147, -2.137, -8.908], [-8.495, -6.372, -7.501], [-8.495, -2.124, -7.501], [-4.247, -6.372, -7.501], [-4.247, -2.124, -7.501], [-8.495, 2.124, -7.501], [-8.495, -4.248, -6.048], [-8.495, 0.0, -6.048], [-4.247, -4.248, -6.048], [-4.247, 0.0, -6.048], [0.0, 0.0, -6.048], [-10.618, -4.248, -4.501], [-10.618, 0.0, -4.501], [-6.371, -4.248, -4.501], [-6.371, 0.0, -4.501], [-2.124, 0.0, -4.501], [-6.371, 2.124, -2.952], [-10.618, -2.124, -2.952], [-6.371, -6.372, -2.952], [-6.371, -2.124, -2.952], [-2.124, -2.124, -2.952], [-8.495, -6.372, -1.5], [-8.495, -2.124, -1.5], [-4.247, -6.372, -1.5], [-4.247, -2.124, -1.5], [-8.495, 2.124, -1.5], [-8.495, -4.248, -0.047], [-8.495, 0.0, -0.047], [-4.247, -4.248, -0.047], [-4.247, 0.0, -0.047], [0.0, 0.0, -0.047], [-10.618, -4.248, 1.5], [-10.618, 0.0, 1.5], [-6.371, -4.248, 1.5], [-6.371, 0.0, 1.5], [-2.124, 0.0, 1.5], [-6.371, 2.124, 3.048], [-10.618, -2.124, 3.048], [-6.371, -6.372, 3.048], [-6.371, -2.124, 3.048], [-2.124, -2.124, 3.048], [-8.495, -6.372, 4.501], [-8.495, -2.124, 4.501], [-4.247, -6.372, 4.501], [-4.247, -2.124, 4.501], [-8.495, 2.124, 4.501], [-8.495, -4.248, 5.954], [-8.495, 0.0, 5.954], [-4.247, -4.248, 5.954], [-4.247, 0.0, 5.954], [0.0, 0.0, 5.954], [-10.618, -4.248, 7.501], [-10.618, 0.0, 7.501], [-6.371, -4.248, 7.501], [-6.371, 0.0, 7.501], [-2.124, 0.0, 7.501], [-6.331, 2.166, 9.095], [-10.59, -2.135, 8.967], [-6.377, -6.353, 9.074], [-6.369, -2.152, 9.033], [-2.254, -2.14, 9.055], [-4.163, -6.383, 10.424], [-8.612, 2.255, 10.484], [-8.53, -2.083, 10.48], [-4.333, -2.389, 10.642], [-8.425, -6.218, 10.698], [-4.824, -0.062, 11.592], [-7.691, 0.132, 11.548], [-3.056, -4.742, 12.1], [-7.747, -3.983, 12.034], [-4.255, -8.339, 12.021], [-1.172, -2.373, 13.267], [-5.173, -2.97, 13.404], [-8.578, -1.458, 13.855], [-3.294, -0.779, 13.814], [-6.986, 1.723, 13.898], [-5.556, -5.679, 14.075], [-9.847, -3.822, 14.096], [-4.142, 2.074, 14.036], [-4.052, -8.028, 14.915], [-1.916, -4.061, 15.311], [-6.432, -1.904, 15.423], [-8.332, 2.034, 15.743], [-1.872, -1.037, 15.76], [-10.409, -2.215, 15.812], [-4.01, -5.353, 15.827], [-6.137, -4.22, 15.823], [-8.278, -3.267, 15.869], [-3.995, 0.053, 15.855], [-6.166, 0.881, 15.845], [-4.024, -2.654, 16.457], [-10.263, -5.047, 16.524], [-6.322, -6.873, 16.57], [-8.252, -0.592, 16.804], [-3.526, -7.015, 17.539], [-1.388, -2.72, 17.511], [-0.302, -0.609, 17.506], [-5.599, -0.65, 17.558], [-7.746, -4.874, 17.606], [-2.441, -4.889, 17.612], [-4.595, 1.491, 17.617], [-6.702, -2.749, 17.63], [-7.22, 1.558, 18.448], [-9.399, -2.809, 18.374], [-2.945, -0.616, 18.385], [-5.062, -4.836, 18.348], [-7.218, -6.471, 19.305], [-5.078, -2.205, 19.316], [-11.486, -4.355, 19.292], [-9.321, -0.044, 19.32], [-5.113, -7.54, 19.284], [-2.957, -3.232, 19.286], [-9.36, -5.408, 19.314], [-7.213, -1.12, 19.344], [-0.865, -1.67, 20.18], [-2.973, -5.92, 20.127], [-5.08, 0.441, 20.146], [-7.213, -3.808, 20.124], [-5.622, -5.931, 21.014], [-3.498, -1.667, 21.058], [-9.871, -3.802, 21.015], [-7.745, 0.473, 21.109], [-2.459, 0.458, 21.063], [-4.523, -3.813, 21.022], [-6.681, 2.574, 21.09], [-8.833, -1.659, 21.046], [-8.289, -5.912, 21.929], [-6.163, -1.659, 21.883], [-4.027, -8.042, 21.931], [-1.886, -3.823, 21.939], [-4.024, -5.436, 22.735], [-1.902, -1.116, 22.797], [-8.268, -3.262, 22.734], [-6.148, 0.995, 22.888], [-10.405, -2.28, 22.78], [-8.265, 2.096, 22.87], [-6.136, -4.31, 22.707], [-4.054, -0.09, 22.841], [-10.424, -4.835, 23.719], [-8.234, -0.609, 23.695], [-6.208, -7.081, 23.68], [-4.005, -2.667, 23.618]]}, "structure_relaxed_in_r2scan": {"lattice_angstrom": [[-8.495, 4.248, 0.0], [-4.247, -8.496, 0.0], [1.119, -5.68, 41.249]], "species": ["Ni", "Ni", "Ni", "Ni", "Ni", "Ni", "Ni", "Ni", "Sc", "Sc", "Sc", "Sc", "Ni", "Ni", "Ni", "Ni", "Ni", "P", "Ni", "Ni", "P", "Ni", "Sc", "P", "P", "Sc", "P", "Sc", "In", "Sc", "In", "In", "In", "In", "As", "As", "As", "As", "As", "In", "In", "In", "In", "In", "P", "P", "P", "P", "P", "In", "In", "In", "In", "In", "As", "As", "As", "As", "As", "In", "In", "In", "In", "In", "P", "P", "P", "P", "P", "In", "In", "In", "In", "In", "As", "As", "As", "As", "As", "In", "In", "In", "In", "In", "P", "P", "P", "P", "P", "In", "In", "In", "In", "In", "As", "As", "As", "As", "As", "In", "In", "In", "In", "In", "P", "P", "P", "P", "P", "In", "In", "In", "In", "In", "Sc", "Sc", "Sc", "As", "As", "As", "As", "Sc", "Sc", "As", "P", "Ni", "Ni", "Ni", "Ni", "Ni", "Ni", "Ni", "Ni", "Sc", "Sc", "Sc", "Sc", "Ni", "Ni", "Ni", "Ni", "Ni", "Ni", "Ni", "Ni", "Sc", "Sc", "Sc", "Sc", "Ni", "Ni", "Ni", "Ni", "Ni", "Ni", "Ni", "Ni", "Sc", "Sc", "Sc", "Sc", "Ni", "Ni", "Ni", "Ni", "Ni", "Ni", "Ni", "Ni", "Sc", "Sc", "Sc", "Sc", "Ni", "Ni", "Ni", "Ni", "Ni", "Ni", "Ni", "Ni", "Sc", "Sc", "Sc", "Sc"], "cartesian_positions_angstrom": [[-3.492, 0.772, -16.81], [-7.781, 3.021, -16.804], [-6.766, -5.542, -16.763], [-9.855, -1.261, -16.692], [-8.864, 0.838, -16.769], [-4.67, -1.361, -16.693], [-5.795, -3.438, -16.557], [-10.98, -3.409, -16.54], [-6.234, 0.761, -16.134], [-8.481, -3.436, -15.742], [-3.924, -5.558, -15.649], [-2.064, -1.262, -15.657], [-1.994, -3.846, -15.084], [-6.102, -7.084, -15.13], [-8.319, -6.254, -15.12], [-10.514, -5.255, -14.883], [-4.189, -2.888, -14.858], [-8.24, 1.969, -14.887], [-6.25, -1.662, -14.755], [-12.647, -4.194, -14.675], [-4.305, -0.261, -14.665], [-8.306, -0.292, -14.588], [-6.312, -4.389, -13.818], [-8.013, -2.148, -13.489], [-4.758, -6.677, -13.375], [-10.519, -3.103, -13.399], [-8.964, -5.442, -13.246], [-6.212, 0.908, -13.182], [-3.217, -4.341, -12.932], [-2.96, 1.064, -12.803], [-4.695, -1.802, -12.364], [-8.648, 3.28, -12.205], [-8.672, 0.272, -11.846], [-8.374, -3.781, -11.29], [-6.225, -0.0, -10.598], [-5.963, -4.282, -10.61], [-10.842, -4.129, -10.509], [-2.251, -0.15, -10.585], [-2.315, -4.301, -10.427], [-6.35, 2.142, -8.998], [-10.645, -2.131, -8.87], [-6.359, -6.43, -9.029], [-6.341, -2.148, -8.986], [-2.143, -2.144, -8.923], [-8.495, -6.372, -7.501], [-8.495, -2.124, -7.501], [-4.247, -6.372, -7.501], [-4.247, -2.124, -7.501], [-8.495, 2.124, -7.501], [-8.495, -4.248, -6.048], [-8.495, 0.0, -6.048], [-4.247, -4.248, -6.048], [-4.247, 0.0, -6.048], [0.0, 0.0, -6.048], [-10.618, -4.248, -4.501], [-10.618, 0.0, -4.501], [-6.371, -4.248, -4.501], [-6.371, 0.0, -4.501], [-2.124, 0.0, -4.501], [-6.371, 2.124, -2.952], [-10.618, -2.124, -2.952], [-6.371, -6.372, -2.952], [-6.371, -2.124, -2.952], [-2.124, -2.124, -2.952], [-8.495, -6.372, -1.5], [-8.495, -2.124, -1.5], [-4.247, -6.372, -1.5], [-4.247, -2.124, -1.5], [-8.495, 2.124, -1.5], [-8.495, -4.248, -0.047], [-8.495, 0.0, -0.047], [-4.247, -4.248, -0.047], [-4.247, 0.0, -0.047], [0.0, 0.0, -0.047], [-10.618, -4.248, 1.5], [-10.618, 0.0, 1.5], [-6.371, -4.248, 1.5], [-6.371, 0.0, 1.5], [-2.124, 0.0, 1.5], [-6.371, 2.124, 3.048], [-10.618, -2.124, 3.048], [-6.371, -6.372, 3.048], [-6.371, -2.124, 3.048], [-2.124, -2.124, 3.048], [-8.495, -6.372, 4.501], [-8.495, -2.124, 4.501], [-4.247, -6.372, 4.501], [-4.247, -2.124, 4.501], [-8.495, 2.124, 4.501], [-8.495, -4.248, 5.954], [-8.495, 0.0, 5.954], [-4.247, -4.248, 5.954], [-4.247, 0.0, 5.954], [0.0, 0.0, 5.954], [-10.618, -4.248, 7.501], [-10.618, 0.0, 7.501], [-6.371, -4.248, 7.501], [-6.371, 0.0, 7.501], [-2.124, 0.0, 7.501], [-6.329, 2.174, 9.116], [-10.612, -2.137, 8.974], [-6.388, -6.352, 9.089], [-6.391, -2.149, 9.041], [-2.235, -2.138, 9.069], [-4.179, -6.35, 10.416], [-8.59, 2.275, 10.492], [-8.555, -2.03, 10.46], [-4.337, -2.374, 10.589], [-8.433, -6.194, 10.696], [-4.818, -0.072, 11.608], [-7.669, 0.158, 11.588], [-3.107, -4.63, 12.035], [-7.705, -3.929, 11.985], [-4.23, -8.306, 12.016], [-1.128, -2.364, 13.309], [-5.188, -2.938, 13.436], [-8.512, -1.431, 13.889], [-3.268, -0.766, 13.805], [-6.985, 1.753, 13.958], [-5.543, -5.643, 14.066], [-9.774, -3.821, 14.124], [-4.129, 2.072, 14.033], [-4.015, -8.033, 14.93], [-1.879, -4.093, 15.334], [-6.393, -1.876, 15.481], [-8.335, 2.003, 15.784], [-1.869, -1.045, 15.759], [-10.41, -2.248, 15.832], [-4.014, -5.368, 15.832], [-6.123, -4.221, 15.857], [-8.257, -3.262, 15.912], [-3.998, 0.009, 15.856], [-6.188, 0.789, 15.844], [-4.001, -2.687, 16.476], [-10.217, -5.074, 16.51], [-6.332, -6.862, 16.558], [-8.253, -0.626, 16.875], [-3.536, -7.019, 17.549], [-1.395, -2.713, 17.531], [-0.308, -0.608, 17.512], [-5.57, -0.66, 17.584], [-7.731, -4.876, 17.628], [-2.44, -4.896, 17.615], [-4.588, 1.484, 17.586], [-6.686, -2.751, 17.663], [-7.217, 1.567, 18.451], [-9.415, -2.828, 18.393], [-2.938, -0.626, 18.393], [-5.044, -4.843, 18.357], [-7.232, -6.484, 19.314], [-5.075, -2.213, 19.342], [-11.495, -4.353, 19.295], [-9.326, -0.053, 19.338], [-5.116, -7.543, 19.288], [-2.964, -3.254, 19.301], [-9.36, -5.422, 19.314], [-7.213, -1.123, 19.364], [-0.866, -1.675, 20.182], [-2.98, -5.934, 20.148], [-5.081, 0.433, 20.147], [-7.208, -3.818, 20.135], [-5.626, -5.939, 21.021], [-3.488, -1.684, 21.069], [-9.873, -3.806, 21.021], [-7.747, 0.471, 21.112], [-2.462, 0.447, 21.064], [-4.534, -3.814, 21.047], [-6.685, 2.572, 21.081], [-8.829, -1.664, 21.056], [-8.303, -5.919, 21.936], [-6.166, -1.658, 21.899], [-4.031, -8.054, 21.931], [-1.884, -3.833, 21.942], [-4.03, -5.444, 22.74], [-1.897, -1.123, 22.808], [-8.278, -3.263, 22.754], [-6.151, 0.987, 22.889], [-10.41, -2.283, 22.791], [-8.262, 2.096, 22.867], [-6.153, -4.33, 22.72], [-4.069, -0.108, 22.843], [-10.426, -4.833, 23.711], [-8.233, -0.612, 23.7], [-6.219, -7.089, 23.64], [-4.019, -2.7, 23.609]]}}], "notes_on_the_results": {"notes": ["in cells 1 and 2 the two interfaces together are rich in the semiconductor's anions, as the search could choose among a face's endings and add atoms; a real contact with fewer to draw on could have another barrier", "at electron barriers under 0.10 eV the Fermi level is inside r²SCAN's own conduction band, whose electrons may hold the barrier up", "in all of its cells the two crystals have mixed, so the interface isn't abrupt: the barrier there is that of the mixed layer found, and not of the contact's own crystal and face, and the interface energy includes the heat of that reaction, as far as this thin cell and short search let it go", "the search could add or remove atoms at the chemical potentials given, as if from a reservoir, and the interface energy includes what that gained; had the two crystals been their only source, with pure elements left over or the alloy's proportions shifted, the same cells would give 0.42 J/m², or less if those elements reacted in turn", "along (001) this ordered alloy is a stack of pure planes, and the search tried only three of each face's four endings, so which parent compound's layer meets the contact, and a surplus of up to a plane, may come from that limit or from only a slight preference"]}, "run_times": ["structure search with the learned potential PET-MAD, 2 runs (185 to 222 atoms): 1,032 to 1,104 s each on 16 vCPUs (AMD EPYC).", "r²SCAN relaxation in our DFT code (222 atoms): 232 s on 60 vCPUs (AMD EPYC).", "r²SCAN single point in our DFT code (222 atoms): 921 s on 60 vCPUs (Intel Xeon).", "r²SCAN relaxation in our DFT code (185 atoms): 285 s on 16 vCPUs (AMD EPYC).", "r²SCAN single point in our DFT code (185 atoms): 310 s on 60 vCPUs (Intel Xeon)."]}